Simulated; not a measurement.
{"formula": "FeS2", "space_group": "Pa-3", "property": "the elastic constants, and the bulk, shear and Young's moduli, in HSE06+D3", "method": {"name": "small strains in HSE06, starting from the crystal as relaxed in HSE06+D3", "program": "dft", "run_in": "HSE06+D3", "as_run": ["The DFT code strained the relaxed crystal in HSE06+D3. Its stresses are corrected for a coarse k-mesh by runs of r²SCAN+rVV10."], "in_general": "The crystal is relaxed in HSE06, with D3 dispersion if its ground state is in HSE06+D3 or has layers, chains or molecules, and strained slightly along each independent direction, in its magnetic order. Each cell's atoms are relaxed on a coarse k-mesh, and r²SCAN's change of stress on a fine one corrects for that, except in magnetic, correlated or nearly gapless insulators. The moduli are Hill's means at 0 K. The DFT code relaxes the crystal and each strained cell's atoms, and gives the stresses. Our own scripts combine them and fit the constants."}, "notes": ["The DFT code strained the relaxed crystal in HSE06+D3. Its stresses are corrected for a coarse k-mesh by runs of r²SCAN+rVV10."], "values": {"bulk_modulus_in_HSE06+D3_in_GPa": 150, "shear_modulus_in_HSE06+D3_in_GPa": 154, "Young's_modulus_in_HSE06+D3_in_GPa": 344}, "structure": {"cell": {"a": 5.349}, "sites": [["Fe", "4a", 0, 0, 0], ["S", "8c", 0.3875, 0.3875, 0.3875]], "relaxed_in": "HSE06+D3", "starting_structure": "a measured one from the Crystallography Open Database"}, "notes_on_the_results": {"notes": ["Elastic constants in GPa (atoms relaxed under strains of about 1%): C₁₁ = 417, C₁₂ = 16.8, C₄₄ = 129.", "A polycrystal, by Hill's mean: bulk modulus 150 GPa, shear modulus 154 GPa, Young's modulus 344 GPa, Poisson's ratio 0.12.", "Held at HSE06+D3's lattice and not its own, and with its atoms relaxed, r²SCAN+rVV10 gives a bulk modulus of 178 GPa and a shear modulus of 157 GPa."]}, "run_times": {"this_calculation": ["r²SCAN+rVV10 relaxation in a fixed cell for the elastic constants (12 atoms, 128 k-points, 4 steps): 41 s on 4 vCPUs (Intel Xeon).", "r²SCAN+rVV10 relaxation in a fixed cell for the elastic constants, 2 runs (12 atoms, 128 k-points, 5 steps): 22 to 28 s each on 16 vCPUs (Intel Xeon).", "HSE06+D3 relaxation in a fixed cell for the elastic constants, 2 runs (12 atoms, 32 k-points, 4 steps): 3.2 to 4.3 min each on 16 vCPUs (Intel Xeon).", "r²SCAN+rVV10 single point for the elastic constants, 4 runs (12 atoms): from 10 s (32 k-points) to 35 s (128 k-points) on 4 vCPUs (Intel Xeon), summing to 81 s.", "Together these used 2.4 vCPU-hours."]}}